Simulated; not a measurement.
{"formula": "RuZn3", "space_group": "I4/mmm", "property": "electric field gradients and quadrupole couplings", "method": {"name": "r²SCAN", "program": "dft", "known_error": "In our tests on 74 crystals, none a known magnet or with a U, 83 quadrupole couplings lay typically 10% from the measured ones, but small ones can be far off, and in four salts with nearly degenerate d orbitals Fe's Mössbauer splittings were mostly 1.6 to 3 times too large."}, "notes": ["The gradients are for atoms at rest. Vzz is the tensor's principal value of largest size. A coupling is the size of eQVzz/h, for the isotope's tabulated quadrupole moment Q (Stone, IAEA, INDC(NDS)-0833, 2021). A site's number counts its element's sites in the structure's order.", "The gradients are those of the magnetic state, whose order, uneven filling of the orbitals or slight distortion can give a site a gradient or an asymmetry that the structure's symmetry forbids. Where it makes a site's atoms differ, the largest is given. An NQR line leaves out the hyperfine field of that order, which would split it.", "The remaining notes are on the crystal's structure and ground state.", "r²SCAN can give a metal moments that are too large, or that the real one lacks, and can choose the wrong order."], "caution": "Some of these results are doubtful; see the notes after them.", "values": {"sites": {"Ru": {"Vzz_1e21_V_per_m2": -5.1, "asymmetry": 0.0, "isotope": "101Ru", "quadrupole_coupling_size_MHz": 56.7, "highest_NQR_line_MHz": 17.0}, "Zn1": {"Vzz_1e21_V_per_m2": 7.96, "asymmetry": 0.14, "Vzz_axis": "at right angles to c", "isotope": "67Zn", "quadrupole_coupling_size_MHz": 23.5, "highest_NQR_line_MHz": 7.01}, "Zn2": {"Vzz_1e21_V_per_m2": -4.01, "asymmetry": 0.0, "Vzz_axis": "along c", "isotope": "67Zn", "quadrupole_coupling_size_MHz": 11.8, "highest_NQR_line_MHz": 3.55}, "Zn3": {"Vzz_1e21_V_per_m2": 6.52, "asymmetry": 0.0, "Vzz_axis": "along c", "isotope": "67Zn", "quadrupole_coupling_size_MHz": 19.2, "highest_NQR_line_MHz": 5.77}}}, "structure": {"cell": {"a": 3.714, "c": 15.666}, "sites": [["Ru", "4e", 0, 0, 0.1191], ["Zn", "4c", 0, 0.5, 0], ["Zn", "4d", 0, 0.5, 0.25], ["Zn", "4e", 0, 0, 0.3713]], "relaxed_in": "r²SCAN", "starting_structure": "a measured one from the Crystallography Open Database"}, "ground_state": {"method": "r²SCAN", "program": "dft", "energy_above_hull_meV_per_atom": 0, "magnetic_order": "antiferromagnetic"}, "notes_on_the_results": {"notes": ["At Ru, a coarser mesh of k-points may change the gradient by up to a quarter, or by 0.04 × 10²¹ V/m² where it is small.", "The remaining notes are on the crystal's structure and ground state.", "Learned potentials relaxed some other structures of this formula and put them higher, and DFT didn't calculate them, so one may still be lower.", "The ground state leaves out spin–orbit coupling, which is strong on Ru, and can change or remove the moments, and with them the order and any gap."]}, "run_times": {"this_property": ["r²SCAN single point with electric field gradients, 2 runs (8 atoms, spin-polarised): 59 s (3,888 k-points) and 61 s (1,728 k-points) on 16 vCPUs (AMD EPYC)."]}}